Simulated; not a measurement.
{"formula": "SbAs2", "space_group": "C2/m", "property": "optical response and colour of a metal", "method": {"name": "r²SCAN+rVV10", "program": "dft", "known_error": "In our tests on 21 metals, its reflectance near 633 nm missed the measured one by 4 percentage points in the median, but by 19 to 28 in copper, TiN and AuAl₂, and in an earlier test by 38 in VN."}, "notes": ["The spectrum is that of independent particles, without local fields or spin–orbit coupling. The free electrons' damping isn't calculated, but taken as 0.1 eV. The transitions between bands are smeared by 0.1 eV, and their lifetimes, which would smooth peaks and dips, are left out.", "A reflectance is a flat surface's at normal incidence, and the colour is that of its mirror reflection in daylight. They and ε are means over polarisations. The film is free-standing and has that mean ε, and the sunlight is AM1.5G. The sphere is far smaller than the wavelength, and a value for a range is a mean over photon energy.", "Local fields would change ε most for light polarised perpendicular to its layers.", "The lowest plasmon is taken as the first energy at which ε₁ rises through zero with an ε₂ under 2, or under 5 if that zero is sharp. The strongest peak of energy loss can lie far higher. Over 8 eV ε₁ often grazes zero, so the plasmon can be many eV wide, and another zero could have counted. Its energy hasn't been tested against measurement."], "structure": {"cell": {"a": 13.32, "b": 3.976, "c": 5.908, "beta": 107.08}, "sites": [["Sb", "4i", 0.1703, 0, 0.4551], ["As", "4i", 0.1515, 0, 0.9024], ["As", "4i", 0.4757, 0, 0.1866]], "relaxed_in": "r²SCAN+rVV10", "starting_structure": "a calculated one from the Alexandria database"}, "values": {"unscreened_plasma_energy_of_free_electrons_eV": 1.86, "least_unscreened_plasma_energy_over_polarisations_eV": 1.54, "polarisation_of_plasmon_and_onset": "in the direction in which the crystal conducts best", "lowest_plasmon_eV": 17.73, "interband_onset_eV": null, "reflectance_percent": {"450 nm": 60, "550 nm": 57, "633 nm": 57, "650 nm": 58}, "permittivity_at_633_nm": {"ε1": 6.0, "ε2": 29}, "interband_ε2": {"0.5 eV": 60, "0.75 eV": 41, "1 eV": 33, "1.25 eV": 33, "1.5 eV": 32, "2 eV": 28, "3 eV": 27, "5 eV": 7.6}, "colour_CIELAB": {"L*": 80, "a*": 1, "b*": -2, "C*": 3}, "sunlight_absorbed_by_an_opaque_piece_percent": 42, "daylight_through_a_10_nm_film_percent": 15, "width_of_hyperbolic_range_eV": 0.0, "absorption_of_a_small_sphere_in_water_um2_per_um3": {"400 to 700 nm": 8.6, "700 to 1350 nm": 3.3}, "mean_interband_ε2_from_800_to_2500_nm": 38}, "ground_state": {"method": "r²SCAN+rVV10", "program": "dft", "energy_above_hull_meV_per_atom": 43, "magnetic_order": "none"}, "notes_on_the_results": {"notes": ["The free electrons' plasma energy is 1.86 eV (2.0 along c, 2.0 along b and 1.5 perpendicular to the bc plane). The plasmon is given for light polarised in the direction in which the crystal conducts best. That polarisation's ε₁ first rises through zero at 0.21 eV, but with an ε₂ of 75 that is too damped to count as a plasmon. The lowest zero that is sharp, or has little loss, is the plasmon at 17.73 eV.", "For light polarised in the direction in which the crystal conducts best, the ε₂ of the transitions between bands is already over 1 at 0.3 eV, the lowest energy that is looked at, so no onset is given. A clear window, in which it stays under 1 just above the plasmon, is looked for only where the plasmon lies under 5 eV.", "At 633 nm, by axis, ε is −0.78 + 35i along b, 1.6 + 31i at 16° from c and 17 + 21i at 33° from a. Depending on the polarisation, the reflectance runs from 50 to 63%, a contrast of 13 points.", "The absorption of a small sphere of it in water has no strong, clear peak between 0.5 and 5 eV, but rises to 65 μm² per μm³ by 5 eV. The sphere's plasmon needs ε₁ near −3.5 and a small ε₂.", "From 1.92 eV to 2.90 eV, ε₁ is negative for one polarisation and positive for another. But to count as hyperbolic it has to be larger in size than ε₂ in both, and no such range is 0.05 eV wide. Within that stretch it comes nearest at 2.82 eV, where ε is −4.8 + 27i along b and 7.0 + 39i at 35° from a."]}, "run_times": {"this_property": ["r²SCAN+rVV10 single point with independent-particle optics (6 atoms, 432 k-points, 88 bands, k·p interpolation between the k-points): 86 s on 4 vCPUs (AMD EPYC)."]}}